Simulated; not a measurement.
{"formula": "TiMnNiAl", "space_group": "F-43m", "property": "phonon spectrum", "method": {"name": "harmonic phonons by finite displacements in r²SCAN", "program": "The DFT code for the forces and phonopy 4.13 for the interpolation, with our own scripts for the force constants and sums", "known_error": "In our tests on crystals that r²SCAN makes metals without moments, the entropy at 298 K was typically 2% from the measured one and at worst 13% too low (13 crystals), the highest optical frequency at Γ, without any longitudinal shift, typically 4% and at worst 14% (14), and the zone's boundary wasn't tested."}, "notes": ["The force constants are from frozen waves at 6 distinct wavevectors, on a superlattice that is at least 11 Å across.", "The electrons are smeared by 0.15 eV, which weakens any anomaly that comes from the Fermi surface.", "The sums over the modes are given whether or not the crystal survives to each temperature, and leave out anharmonicity, thermal expansion and the electrons' part.", "The k-points can move a metal's low modes far: in our tests a denser mesh raised one by half in one metal, and made a large imaginary one real in another.", "An instability that the Fermi surface causes between the calculated wavevectors could be missed, as could a weak one to a uniform strain.", "The Debye temperature is that of a Debye spectrum with the same mean frequency, and can lie far from the usual one, which rests on the sound waves.", "The dispersion's lines are in the reciprocal axes of the conventional cell, and run from Γ up to the wave that doubles the primitive cell. A point with * is interpolated, which is least sure for the lowest branches, and can make a real mode imaginary."], "caution": "Some of these results are doubtful; see the notes after them.", "values": {"has_imaginary_modes": false, "highest_frequency_cm-1": 407, "optical_frequencies_at_gamma_cm-1": [260, 260, 260, 285, 285, 285, 349, 349, 349], "frequencies_at_zone_boundary_cm-1": {"L": [176, 176, 200, 200, 222, 278, 281, 281, 286, 340, 346, 346], "X": [197, 197, 214, 214, 227, 235, 235, 236, 274, 353, 353, 405]}, "dispersion_cm-1": {"(ζ, 0, 0)": {"ζ = 0": [0, 0, 0, 260, 260, 260, 285, 285, 285, 349, 349, 349], "ζ = 1/4*": [63, 63, 105, 252, 252, 260, 281, 281, 297, 350, 350, 356], "ζ = 1/2": [123, 123, 180, 232, 232, 258, 271, 271, 284, 351, 351, 391], "ζ = 3/4*": [176, 176, 212, 212, 220, 249, 254, 254, 267, 352, 352, 407], "ζ = 1": [197, 197, 214, 214, 227, 235, 235, 236, 274, 353, 353, 405]}, "(ζ, ζ, 0)": {"ζ = 0": [0, 0, 0, 260, 260, 260, 285, 285, 285, 349, 349, 349], "ζ = 1/4*": [87, 89, 141, 243, 249, 256, 279, 286, 302, 349, 351, 354], "ζ = 1/2": [143, 166, 206, 216, 241, 253, 267, 269, 307, 347, 347, 360], "ζ = 3/4*": [185, 201, 207, 220, 223, 239, 246, 251, 289, 349, 353, 386], "ζ = 1": [197, 197, 214, 214, 227, 235, 235, 236, 274, 353, 353, 405]}, "(ζ, ζ, ζ)": {"ζ = 0": [0, 0, 0, 260, 260, 260, 285, 285, 285, 349, 349, 349], "ζ = 1/8*": [56, 56, 89, 254, 257, 257, 285, 285, 292, 349, 349, 351], "ζ = 1/4*": [105, 105, 167, 243, 245, 245, 285, 285, 304, 349, 349, 351], "ζ = 3/8*": [146, 146, 214, 223, 223, 250, 282, 282, 303, 343, 347, 347], "ζ = 1/2": [176, 176, 200, 200, 222, 278, 281, 281, 286, 340, 346, 346]}}, "density_of_states": {"bin_width_cm-1": 25, "percent_of_modes": [0, 0, 0, 1, 2, 3, 5, 8, 16, 12, 16, 11, 1, 9, 12, 3, 0]}, "mean_frequency_cm-1": 259, "mean_frequency_by_element_cm-1": {"Ti": 257, "Mn": 245, "Ni": 214, "Al": 321}, "debye_temperature_of_the_mean_frequency_K": 497, "widest_gap_cm-1": 32, "branch_groups": [{"branches": 9, "range_cm-1": [0, 308], "kinetic_energy_percent": {"Ni": 32, "Mn": 30, "Ti": 29}}, {"branches": 3, "range_cm-1": [340, 407], "kinetic_energy_percent": {"Al": 73, "Ti": 12, "Mn": 11}}], "zero_point_energy_meV_per_atom": 48.2, "vibrational_free_energy_meV_per_atom": {"50 K": 48, "100 K": 47, "200 K": 38, "298 K": 19, "600 K": -78, "1000 K": -264}, "vibrational_entropy_J_per_K_mol_atoms": {"50 K": 0.5, "100 K": 4.0, "200 K": 14.0, "298 K": 22.1, "600 K": 38.3, "1000 K": 50.8}, "isochoric_heat_capacity_J_per_K_mol_atoms": {"50 K": 1.8, "100 K": 9.4, "200 K": 18.7, "298 K": 21.8, "600 K": 24.1, "1000 K": 24.6}, "isochoric_specific_heat_at_298_K_J_per_g_K": 0.462, "mean_on_site_force_constant_N_per_m": {"Ti": 197, "Mn": 206, "Ni": 167, "Al": 170}, "rms_displacement_along_one_axis_at_298_K_Å": {"Ti": 0.058, "Mn": 0.057, "Ni": 0.06, "Al": 0.063}, "rms_displacement_along_one_axis_at_0_K_Å": {"Ti": 0.039, "Mn": 0.037, "Ni": 0.038, "Al": 0.046}}, "structure": {"cell": {"a": 5.836}, "sites": [["Ti", "4a", 0, 0, 0], ["Mn", "4c", 0.25, 0.25, 0.25], ["Ni", "4d", 0.75, 0.75, 0.75], ["Al", "4b", 0.5, 0.5, 0.5]], "relaxed_in": "r²SCAN", "starting_structure": "a calculated one from the Open Quantum Materials Database"}, "ground_state": {"method": "r²SCAN", "program": "dft", "energy_above_hull_meV_per_atom": 78, "magnetic_order": "none"}, "notes_on_the_results": {"notes": ["The zone's boundary is listed only where a wave doubles the cell. The softest mode there has 62% of its kinetic energy on Ni and 30% on Ti, and moves the atoms mostly across the wavevector. Ni moves furthest.", "It's calculated as a metal, without LO–TO splitting, so if the real crystal has a gap, the top of each band of modes may be too low.", "The remaining notes are on the crystal's structure and ground state.", "The ground state's bands, in r²SCAN, touch or overlap only slightly, and that functional can close a real gap."]}, "run_times": {"this_property": ["r²SCAN single point (4 atoms, 3,456 k-points): 12 s on 4 vCPUs (AMD EPYC).", "r²SCAN single point, 18 runs: from 18 s (4 atoms, 3,456 k-points) to 1.9 min (16 atoms, 864 k-points) on 16 vCPUs (AMD EPYC), summing to 20 min.", "phonopy, phonon spectrum and thermal properties from given force constants (4 atoms): 2 s on 4 vCPUs (AMD EPYC).", "phonopy, phonon density of states from given force constants (4 atoms): 3 s on 4 vCPUs (AMD EPYC).", "phonopy, phonon dispersion from given force constants (4 atoms): 2 s on 4 vCPUs (AMD EPYC).", "Together these used 5.3 vCPU-hours."]}}